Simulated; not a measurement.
{"title": "Na dissolved in Re", "series": ["Guests in Re, on the host's site", "Na in elemental metals, on the host's site"], "method": "Plane-wave PAW DFT in our DFT code, in a neutral periodic cell of the ideal crystal, of fixed size, at 0 K, with no zero-point energy or spin–orbit coupling. The learned potential PET-OMat-S 1.0 proposed starting structures, and gives none of the values. r²SCAN relaxed them with quicker settings: a 2×2×2 k-mesh, a smearing of 0.2 eV, coarser grids, larger cores for a host's late metals, and plane waves that fade out around 390 eV. r²SCAN's energies are single points at those structures, on a 6×6×5 mesh (interpolated from a coarser one) with that cutoff at 450 eV and a search for lower electronic and magnetic states, and are extrapolated from a smearing of 0.1 eV to none. PBEsol, RPBE and optB86b-vdW gave single points on the coarse mesh, with spin only where r²SCAN has moments and with those structures stretched to each one's own lattice, and take r²SCAN's correction for the mesh.", "definitions": "A solution energy is that of putting one guest atom in the crystal, and is positive where that costs energy. The guest comes from body-centred cubic Na. A removed host atom joins the host. A relaxation volume is by how much the defect would swell the crystal at a fixed shape (which the bulk modulus also assumes), from the cell's pressure. The strain energy is roughly what that swelling would take off the solution energy, and hasn't been taken off. A route's highest saddle includes the making of any vacancy, and so is its activation energy in equilibrium, along its easiest direction. Routes and sites that aren't listed aren't compared, and may be lower.", "known_errors": "These solution energies haven't been checked against measurements. In metals, solutes' activation energies by vacancies were on average 6% off the measured ones, and their differences 74%. That misses our mark for the differences. In tests, a final mesh 1.6 times as dense moved 9 solution energies by 0.03 eV on average (0.9% of their size, and 0.06 eV at most). Cells of twice the size moved 15 solution energies by 0.05 eV on average (1.4% of their size, and 0.19 eV at most). VASP in our DFT code's place moved 9 solution energies by 0.01 eV on average (0.3% of their size, and 0.03 eV at most).", "host": {"name": "Re", "structure": "hexagonal close-packed", "space_group": "P6_3/mmc (194)", "r²SCAN lattice constants, Å": [2.759, 2.759, 4.46], "r²SCAN bulk modulus, GPa": 387, "supercell": "96 sites, at least 11.04 Å from their images"}, "sites": {"on the Re site": {"solution energy, eV": {"r²SCAN": 4.04, "PBEsol": 4.25, "RPBE": 4.14, "optB86b-vdW": 4.02}, "agreement": "r²SCAN, PBEsol, RPBE and optB86b-vdW put it from 4.02 to 4.25 eV, a spread of 6% of r²SCAN's value.", "in r²SCAN": {"guest's nearest atoms' distances, Å": {"Re": [2.78, 2.78, 2.78, 2.78, 2.78, 2.78, 2.8, 2.8, 2.8, 2.8, 2.8, 2.8]}, "guest's Bader charge, e": 0.72, "guest's Bader volume, Å³": 6.0, "guest's moment, μB": 0.0, "relaxation volume, Å³": 2.2, "those distances in the perfect crystal, Å": {"Re": [2.74, 2.74, 2.74, 2.74, 2.74, 2.74, 2.76, 2.76, 2.76, 2.76, 2.76, 2.76]}, "guest's distance from the site, Å": 0.0, "largest move of a host atom, Å": 0.11, "strain energy of the fixed cell, eV": 0.0, "atoms around the guest (x y z from it, Å)": "Re 1.37 -0.79 -2.28; Re 1.38 -0.79 2.28; Re 0.00 1.59 2.28; Re -1.38 -0.79 -2.28; Re -1.38 -0.80 2.28; Re 0.00 1.59 -2.28; Re 1.43 -2.40 0.00; Re 2.80 -0.03 0.00; Re -2.80 -0.04 0.00; Re -1.37 2.44 0.00; Re -1.44 -2.40 0.00; Re 1.36 2.45 0.00"}}}, "compared": {"each route's highest saddle over the guest on its lowest site, eV": {"by vacancies": {"r²SCAN": 4.39, "PBEsol": 4.69, "RPBE": 4.18, "optB86b-vdW": 4.51}}}, "run_times": ["r²SCAN relaxation of the perfect supercell, in our DFT code (96 atoms): 49 s on 16 vCPUs (AMD EPYC).", "r²SCAN single points at the full cutoff, on the fine mesh with a search for lower electronic states, and on the coarse mesh, in our DFT code (96 atoms): 520 s on 16 vCPUs (AMD EPYC).", "single points in PBEsol, RPBE, optB86b-vdW, in our DFT code (96 atoms): 114 s on 8 vCPUs (AMD EPYC).", "relaxations of a reference crystal or molecule in each functional, in our DFT code, 4 runs (2 atoms): 7 to 15 s each on 8 vCPUs (AMD EPYC).", "a search for single sites' forms with the learned potential PET-OMat-S 1.0, which only proposes structures (96 atoms): 52 s on 4 vCPUs (AMD EPYC).", "r²SCAN relaxations of one site, in our DFT code (96 atoms): 60 s on 8 vCPUs (AMD EPYC).", "r²SCAN single points at the full cutoff, on the fine mesh with a search for lower electronic states, and on the coarse mesh, in our DFT code (96 atoms): 42 s on one H100.", "single points in PBEsol, RPBE, optB86b-vdW, in our DFT code (96 atoms): 10 s on one H100."]}